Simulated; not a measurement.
{"material": "amorphous SiO₂/largely crystalline HfO₂ with an oxide layer of 75% Y and 25% Gd", "family": "dipole layers between amorphous silica and largely crystalline hafnia", "design": {"dopant": "Y", "codopant": "Gd", "share": 25}, "added_cations_1e14_per_cm2": {"Gd": 1.81, "Y": 5.44}, "method": "Learned potentials made this structure. NEP89 quenched the two films, and PET-MAD relaxed them, and then, with every mass set to 25 u, melted the middle of the stack at 5000 K, held it at 3200 K for 4.5 ps, cooled it to 1400 K in 9 ps and then to 100 K, and relaxed it. r²SCAN in VASP at 420 eV (PAW, Γ point, dipole correction) then relaxed it for up to 12 steps, towards 0.12 eV/Å. Atoms tagged 0 stayed where the potentials put them, and those tagged 2 moved as one body. A threshold shift is the vacuum step of a blank, which is the same stack with a layer of HfO₂, less this stack's. The learned potential is poor for open 4f shells, so it melted Y in place of Gd, and only the DFT relaxation tells the two apart. There Gd is trivalent, with its 4f electrons held in the core, so their levels are left out of the gap. Our DFT code has no PAW file of Eu, Gd or Yb with 4f in the core, so VASP calculated these cells. The undoped ones are our DFT code's.", "check_against_measurements": "This method missed its check: for six elements, differences between mean shifts were 0.32 V off, where 0.25 was allowed and predicting no change gives 0.44. That supports a large change's direction, and not its size. The other quantities are unchecked. Measured with Gd alone, in other stacks: about −0.35 V from a cap of unknown dose, though +0.11 V without the gate's silicon overlayer (Caraveo-Frescas et al., Applied Physics Letters, 2012). Measured with Y alone, in other stacks: −0.14 V for 0.1 nm of its oxide, and −0.22 V for 0.7 nm (Zheng et al., IEEE Transactions on Electron Devices, 2022).", "limits": "There is no silicon channel, gate metal or fixed charge, and the layer was put at the interface by hand. The potentials have no explicit long-range electrostatics. PET-MAD's energies favour large dipoles more than r²SCAN's do, so it probably exaggerates differences between layers. The slab's free faces can set its gap. The melt's height is fixed by an assumed volume for each oxide, which the added thickness mostly repeats.", "note": "This is one small glass. Its step scatters from glass to glass by 0.6 to 1.2 V, depending on the layer, so only the mean of many is a prediction. A state's shares are of its weight inside VASP's PAW spheres, and another division would give other shares.", "zero_of_the_shifts": "The blank only adds HfO₂ to HfO₂, which should shift nothing, yet its vacuum step lies 0.26 ± 0.05 V from that of the stack with no layer, for an unknown cause. So the zero of these shifts is unsure by about that much, and those from the blank were mostly more negative than the measured ones.", "threshold_shift_of_all_cells_V": {"mean": -0.417, "standard_error": 0.066, "cells": 128, "mean_from_the_stack_with_no_layer": -0.152}, "r2SCAN": {"vacuum_step_hafnia_less_silica_eV": -0.94, "slab_gap_eV": 4.374, "highest_filled_state_shares": {"O": 0.91, "Si": 0.0, "Hf": 0.08, "Y": 0.01, "Gd": 0.0}, "lowest_empty_state_shares": {"O": 0.15, "Si": 0.0, "Hf": 0.85, "Y": 0.0, "Gd": 0.0}, "threshold_shift_V": -0.882, "largest_force_left_eV_per_angstrom": 0.262, "dopants": {"Gd": {"effective_coordination_number": 5.11, "oxygen_bond_angstrom": 2.284, "share_of_its_oxygens_on_Si": 0.82, "share_of_its_oxygens_on_Hf": 0.18}, "Y": {"effective_coordination_number": 4.83, "oxygen_bond_angstrom": 2.226, "share_of_its_oxygens_on_Si": 0.48, "share_of_its_oxygens_on_Hf": 0.56}}, "Si_O_Si_bridges": 41, "oxygens_on_one_Si": 14, "O_O_bonds": 0}, "structure_from_the_learned_potentials": {"cell_angstrom": [10.5, 10.5, 29.0], "elements": "O O Si O O O O O O Si Si Si Si O O Si O Si O O O Si Si O O Si O O Si O O O O Si O Si Si O O Si O O O O O O O O Si O O O Si O O O O Si Si Si Si O Si Si O O O O O Si O O Hf O O Hf O Hf Hf O O O Hf Hf O O Hf O Hf O Hf O O O Hf O Hf O O O O O Hf O O O O O O O O O O O O O O O O Hf O O Hf Hf O O O Hf O O Hf Hf O O O Hf O O Hf Hf O Hf Hf Hf Y Y O O Gd O O O Y Y O Y O Gd Y O O O O O", "tags": "11001001010010001110111011101010100111100110100101100101011000010011101021212121212121112222221211111221222211121111211111121122221122221221212211111111111111111111", "positions_angstrom": [[0.909, 8.91, 13.8], [4.163, 8.493, 9.888], [0.344, 5.976, 6.174], [9.718, 9.804, 5.363], [3.37, 2.043, 12.392], [4.152, 6.838, 7.861], [7.251, 0.693, 5.247], [8.146, 5.594, 9.172], [0.529, 8.757, 7.481], [5.879, 0.2, 10.999], [0.458, 9.596, 8.854], [3.5, 6.407, 6.434], [3.14, 1.217, 10.998], [6.832, 5.11, 6.724], [0.654, 3.058, 7.906], [5.507, 4.121, 6.593], [6.876, 10.361, 9.749], [9.024, 8.731, 11.008], [5.709, 5.946, 9.662], [6.113, 8.684, 7.867], [2.064, 2.006, 10.085], [5.036, 4.389, 9.599], [7.178, 6.265, 10.268], [4.323, 5.068, 5.977], [8.536, 9.781, 12.123], [9.912, 6.321, 14.723], [7.13, 5.739, 11.846], [5.189, 3.599, 8.101], [0.63, 2.072, 9.24], [5.562, 2.706, 5.721], [4.571, 0.92, 10.289], [8.28, 10.356, 7.45], [6.067, 3.668, 10.721], [6.818, 10.139, 8.134], [4.544, 0.043, 5.331], [9.541, 3.027, 14.958], [6.716, 3.217, 14.814], [10.196, 7.796, 11.601], [9.563, 9.393, 9.653], [5.759, 1.071, 5.884], [3.595, 9.379, 7.481], [2.325, 7.633, 11.865], [8.6, 7.213, 14.355], [9.48, 6.137, 7.104], [8.065, 2.566, 15.469], [8.721, 3.647, 7.454], [3.735, 7.748, 5.472], [1.617, 8.91, 9.702], [0.486, 8.895, 5.847], [7.198, 3.481, 13.198], [7.689, 7.778, 10.661], [1.92, 6.02, 6.652], [4.563, 8.34, 8.285], [6.512, 1.256, 12.041], [1.916, 9.595, 5.402], [5.565, 2.115, 14.902], [0.292, 7.362, 5.278], [2.799, 8.768, 10.762], [6.26, 4.358, 12.194], [8.717, 0.44, 5.979], [3.476, 9.358, 5.853], [0.119, 4.393, 5.695], [10.071, 3.192, 6.69], [0.882, 7.749, 12.719], [9.642, 1.796, 5.977], [0.574, 0.648, 8.477], [6.377, 4.585, 15.509], [0.552, 6.339, 13.509], [3.601, 4.427, 10.286], [8.234, 5.179, 7.591], [9.95, 2.23, 10.309], [5.866, 0.78, 7.48], [6.734, 5.884, 22.226], [9.025, 5.369, 17.878], [4.986, 6.998, 21.935], [4.956, 8.662, 15.934], [6.733, 4.511, 23.698], [4.882, 4.515, 19.483], [1.487, 3.221, 23.326], [6.755, 5.198, 19.95], [3.236, 4.512, 23.697], [3.286, 0.382, 20.114], [8.486, 8.471, 23.322], [3.472, 1.673, 18.374], [1.488, 9.726, 21.74], [10.197, 0.347, 19.854], [8.56, 4.424, 19.468], [0.541, 3.014, 18.731], [3.234, 5.884, 22.224], [3.235, 9.761, 23.698], [10.236, 0.638, 22.222], [10.235, 4.514, 23.699], [3.236, 2.071, 23.753], [6.736, 7.32, 23.751], [1.524, 9.57, 19.616], [1.487, 4.475, 21.742], [10.27, 6.896, 18.268], [10.278, 5.518, 20.09], [4.412, 5.412, 17.751], [6.672, 9.445, 15.067], [4.962, 8.18, 17.896], [8.484, 4.476, 21.744], [8.486, 3.22, 23.326], [10.277, 8.262, 19.867], [10.236, 2.072, 23.75], [3.235, 7.32, 23.749], [4.986, 1.749, 21.936], [10.236, 7.323, 23.75], [5.488, 9.519, 12.085], [1.549, 5.598, 18.025], [6.748, 8.468, 19.939], [8.484, 9.725, 21.738], [3.674, 9.974, 15.214], [6.723, 0.531, 20.082], [5.337, 7.272, 14.539], [8.647, 8.053, 17.925], [8.485, 7.0, 21.935], [3.241, 5.739, 20.069], [8.413, 2.592, 18.688], [6.802, 1.417, 18.364], [3.26, 8.378, 19.796], [5.426, 2.843, 18.534], [10.228, 1.258, 17.896], [6.735, 0.635, 22.226], [9.817, 4.692, 15.036], [3.216, 3.179, 19.726], [10.235, 9.764, 23.692], [1.487, 8.471, 23.322], [4.985, 9.722, 21.741], [1.487, 1.752, 21.935], [8.5, 9.296, 19.59], [1.567, 4.359, 19.683], [4.986, 4.473, 21.74], [6.736, 2.07, 23.752], [6.736, 9.762, 23.697], [4.986, 8.468, 23.325], [2.975, 2.747, 16.859], [8.485, 1.751, 21.935], [3.235, 0.635, 22.226], [3.227, 7.026, 18.229], [1.485, 7.0, 21.934], [5.039, 9.409, 19.614], [10.235, 5.886, 22.226], [4.986, 3.22, 23.324], [4.743, 0.681, 13.677], [8.686, 9.016, 16.036], [2.615, 4.552, 14.525], [5.04, 0.296, 17.982], [8.694, 1.583, 11.954], [9.872, 2.446, 13.516], [3.237, 7.373, 16.16], [1.704, 0.502, 18.104], [4.458, 5.425, 15.348], [2.895, 4.211, 12.374], [4.894, 4.749, 12.95], [1.636, 9.084, 15.82], [1.479, 8.247, 17.986], [6.841, 8.053, 13.201], [1.487, 4.087, 16.321], [8.293, 0.1, 17.853], [10.372, 10.27, 16.394], [10.489, 7.124, 16.05], [10.498, 2.486, 16.153], [2.75, 10.212, 11.544]]}, "structure_after_r2SCAN": {"cell_angstrom": [10.5, 10.5, 29.0], "elements": "O O Si O O O O O O Si Si Si Si O O Si O Si O O O Si Si O O Si O O Si O O O O Si O Si Si O O Si O O O O O O O O Si O O O Si O O O O Si Si Si Si O Si Si O O O O O Si O O Hf O O Hf O Hf Hf O O O Hf Hf O O Hf O Hf O Hf O O O Hf O Hf O O O O O Hf O O O O O O O O O O O O O O O O Hf O O Hf Hf O O O Hf O O Hf Hf O O O Hf O O Hf Hf O Hf Hf Hf Y Y O O Gd O O O Y Y O Y O Gd Y O O O O O", "tags": "11001001010010001110111011101010100111100110100101100101011000010011101021212121212121112222221211111221222211121111211111121122221122221221212211111111111111111111", "positions_angstrom": [[0.953, 8.563, 13.715], [4.208, 8.527, 9.87], [0.344, 5.976, 6.174], [9.718, 9.804, 5.363], [3.367, 2.051, 12.383], [4.152, 6.838, 7.861], [7.251, 0.693, 5.247], [8.19, 5.557, 9.16], [0.529, 8.757, 7.481], [5.875, 0.121, 10.999], [0.458, 9.596, 8.854], [3.5, 6.407, 6.434], [3.139, 1.206, 11.007], [6.832, 5.11, 6.724], [0.654, 3.058, 7.906], [5.507, 4.121, 6.593], [6.896, 10.346, 9.746], [9.107, 8.625, 10.946], [5.745, 5.92, 9.661], [6.113, 8.684, 7.867], [2.068, 1.974, 10.076], [5.106, 4.349, 9.591], [7.224, 6.216, 10.243], [4.323, 5.068, 5.977], [8.673, 9.636, 12.113], [10.33, 5.938, 14.493], [7.266, 5.642, 11.788], [5.189, 3.599, 8.101], [0.65, 2.075, 9.222], [5.562, 2.706, 5.721], [4.566, 0.865, 10.301], [8.28, 10.356, 7.45], [6.218, 3.599, 10.6], [6.818, 10.139, 8.134], [4.544, 0.043, 5.331], [9.92, 2.677, 14.761], [7.107, 3.09, 14.652], [10.273, 7.622, 11.44], [9.565, 9.388, 9.628], [5.759, 1.071, 5.884], [3.595, 9.379, 7.481], [2.439, 7.552, 11.722], [9.022, 6.855, 14.19], [9.48, 6.137, 7.104], [8.412, 2.35, 15.299], [8.721, 3.647, 7.454], [3.735, 7.748, 5.472], [1.642, 8.96, 9.699], [0.486, 8.895, 5.847], [7.521, 3.325, 13.001], [7.745, 7.728, 10.603], [1.92, 6.02, 6.652], [4.563, 8.34, 8.285], [6.503, 1.205, 12.018], [1.916, 9.595, 5.402], [5.913, 2.045, 14.779], [0.292, 7.362, 5.278], [2.848, 8.789, 10.732], [6.472, 4.207, 12.096], [8.717, 0.44, 5.979], [3.476, 9.358, 5.853], [0.119, 4.393, 5.695], [10.071, 3.192, 6.69], [0.987, 7.509, 12.525], [9.642, 1.796, 5.977], [0.574, 0.648, 8.477], [6.88, 4.517, 15.255], [0.854, 5.983, 13.144], [3.687, 4.374, 10.297], [8.234, 5.179, 7.591], [9.934, 2.278, 10.226], [5.866, 0.78, 7.48], [7.385, 5.49, 21.862], [9.694, 4.94, 17.543], [5.637, 6.603, 21.571], [5.476, 8.527, 15.824], [7.384, 4.117, 23.334], [5.514, 4.094, 19.11], [2.138, 2.826, 22.962], [7.396, 4.745, 19.562], [3.887, 4.117, 23.333], [3.985, 0.016, 19.744], [9.137, 8.076, 22.958], [4.087, 1.265, 17.981], [2.139, 9.331, 21.375], [10.81, -0.035, 19.565], [9.208, 4.007, 19.127], [1.109, 2.678, 18.418], [3.885, 5.49, 21.859], [3.886, 9.367, 23.334], [10.886, 0.243, 21.858], [10.886, 4.119, 23.334], [3.887, 1.676, 23.388], [7.387, 6.926, 23.387], [2.131, 9.184, 19.298], [2.138, 4.081, 21.378], [10.872, 6.515, 17.98], [10.91, 5.142, 19.755], [4.976, 5.038, 17.455], [7.233, 9.163, 15.022], [5.578, 7.75, 17.675], [9.135, 4.081, 21.379], [9.137, 2.826, 22.961], [10.886, 7.885, 19.578], [10.887, 1.678, 23.386], [3.886, 6.926, 23.384], [5.637, 1.354, 21.571], [10.887, 6.929, 23.386], [5.557, 9.435, 12.083], [2.174, 5.233, 17.74], [7.381, 8.094, 19.616], [9.135, 9.331, 21.374], [4.09, 9.746, 15.075], [7.304, 0.153, 19.704], [5.697, 7.158, 14.369], [9.29, 7.672, 17.615], [9.136, 6.605, 21.57], [3.884, 5.331, 19.751], [8.997, 2.178, 18.375], [7.415, 1.02, 17.976], [3.86, 8.018, 19.517], [6.01, 2.417, 18.134], [10.814, 0.868, 17.637], [7.386, 0.24, 21.861], [10.263, 4.312, 14.762], [3.825, 2.795, 19.292], [10.886, 9.369, 23.327], [2.138, 8.076, 22.958], [5.636, 9.328, 21.377], [2.138, 1.358, 21.571], [9.117, 8.911, 19.261], [2.204, 3.983, 19.358], [5.637, 4.079, 21.376], [7.387, 1.676, 23.387], [7.387, 9.367, 23.333], [5.637, 8.074, 22.96], [3.402, 2.248, 16.475], [9.136, 1.357, 21.57], [3.886, 0.24, 21.862], [3.818, 6.661, 17.991], [2.136, 6.606, 21.569], [5.672, 9.034, 19.295], [10.886, 5.491, 21.862], [5.637, 2.825, 22.96], [4.793, 0.733, 13.63], [9.296, 8.67, 15.724], [2.941, 4.477, 14.476], [5.668, -0.162, 17.538], [8.74, 1.468, 11.822], [10.156, 2.042, 13.327], [3.791, 7.143, 15.99], [2.3, 0.137, 17.861], [4.895, 5.27, 15.144], [2.972, 4.248, 12.354], [5.11, 4.527, 12.875], [2.152, 8.672, 15.56], [2.053, 7.855, 17.724], [7.168, 7.917, 13.092], [1.897, 3.686, 16.142], [8.906, -0.288, 17.553], [10.992, 9.908, 16.2], [11.07, 6.677, 15.77], [10.879, 2.099, 15.922], [2.764, 10.194, 11.572]]}, "run_times": ["melt and quench of 2 cells with the learned potential PET-MAD, 64 runs (164 atoms): 2,762 to 4,802 s each on 4 vCPUs (AMD EPYC, Intel Xeon).", "r²SCAN relaxation in VASP, 128 runs (164 atoms): 996 to 7,577 s each on 16 vCPUs (AMD EPYC, Intel Xeon).", "HSE06 single point in VASP, 4 runs (164 atoms): 1,537 to 2,194 s each on 16 vCPUs (AMD EPYC, Intel Xeon)."]}